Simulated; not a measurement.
{"formula": "Tl2PbGeS4", "space_group": "P2_1/c", "property": "band gap", "method": {"name": "HSE06, without phonons or spin–orbit coupling, but for the values that name the coupling", "program": "dft", "known_error": "In our tests on 56 compounds of Tl, Pb or Bi, HSE06 without spin–orbit coupling missed the measured gap by 0.5 eV on average, and was usually too wide."}, "notes": ["HSE06's band edges were sought on its k-mesh, at points where the ground state's bands lie at or near their edges, and where its own levels pointed to a narrower gap. So a place that symmetry doesn't fix is usually taken from those bands, and is only rough.", "The change that spin–orbit coupling makes to the gap is from HSE06 made self-consistent with it.", "HSE06's band edges weren't searched for again with the coupling, so its gap with that may really be narrower.", "In our tests on 16 gaps under 4 eV, HSE06 with the coupling was 0.2 eV narrower than measured on average, and it can be 1 eV narrower in an ionic crystal.", "Coordinates of k are in the reciprocal axes of the conventional cell."], "caution": "The crystal's structure or ground state is in some doubt; see the notes after the results.", "values": {"band_gap_eV": 2.48, "gap_type": "indirect, but nearly direct", "valence_top_at": "zone-boundary point k = (0.5, 0.5, −0.5)", "conduction_bottom_at": "near k = (0.33, 0, 0.08)", "least_direct_gap_eV": 2.51, "least_direct_gap_at": "near k = (0.32, 0, −0.04)", "band_gap_with_spin_orbit_eV": 2.12, "gap_type_with_spin_orbit": "indirect", "least_direct_gap_with_spin_orbit_eV": 2.18}, "structure": {"cell": {"a": 10.473, "b": 9.057, "c": 8.906, "beta": 94.06}, "sites": [["Tl", "4e", 0.0544, 0.1909, 0.0635], ["Tl", "4e", 0.2263, 0.6097, 0.9025], ["Pb", "4e", 0.4481, 0.1959, 0.1016], ["Ge", "4e", 0.26, 0.0267, 0.794], ["S", "4e", 0.0778, 0.534, 0.1758], ["S", "4e", 0.2665, 0.2262, 0.3188], ["S", "4e", 0.2939, 0.5616, 0.5255], ["S", "4e", 0.4228, 0.5325, 0.1596]], "relaxed_in": "r²SCAN+rVV10", "starting_structure": "a measured one from the Crystallography Open Database"}, "ground_state": {"method": "r²SCAN+rVV10", "program": "dft", "energy_above_hull_meV_per_atom": 0, "band_gap_eV": 2.1, "band_gap_with_spin_orbit_eV": 1.75, "magnetic_order": "none"}, "notes_on_the_results": {"notes": ["The remaining notes are on the crystal's structure and ground state.", "The ground state's band edges weren't searched for again with spin–orbit coupling, so its gap with that may be too wide."]}, "run_times": {"this_property": ["HSE06 single point with band energies, 2 runs (32 atoms): 27 s (4 k-points, bands at 4 k-points) and 53 s (12 k-points, bands at 9 k-points) on 32 vCPUs (AMD EPYC).", "HSE06+SOC single point with band energies (32 atoms, 4 k-points, bands at 4 k-points): 2.5 min on 32 vCPUs (AMD EPYC).", "Together these used 2.1 vCPU-hours."]}}